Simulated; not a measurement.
{"material": "amorphous La₀.₇Si₀.₃O₁.₆₅ on monolayer MoS₂", "family": "amorphous insulators on monolayer channels", "design": {"channel": "MoS2", "host": "La", "guest": "Si", "share": 0.3, "nitrogen": 0}, "what": "one periodic stack of amorphous La₀.₇Si₀.₃O₁.₆₅ and monolayer MoS₂, with two interfaces", "formula": "La28Mo12H8O70S24Si12", "method": "A stack is periodic, with one perfect trigonal prismatic sheet of 12 formula units between the two faces of a film of the insulator. The film was melted and quenched alone by the learned potential PET-MAD, with every mass set to 25 u, and four hydrogens on each face, which extra anions balance (two H₂O in an oxide). Restraints kept it within 21 Å, the anions apart, and each hydrogen on an anion near its face. That potential, with D3's dispersion, laid the sheet on the film and set the stack's height. Then r²SCAN+rVV10 relaxed its atoms for up to about eight steps at Γ, and r²SCAN at one other k-point lined up the sheet and the film's middle by the potentials at their atoms. The insulator's edges are medians over 6 cells of the glass alone, which PET-MAD quenched and r²SCAN relaxed. They are from PBE0 with 1/ε∞ of exact exchange, in one snapshot of PET-MAD's zero-point and 300 K vibrations. The sheet is cut from the 2H crystal, as r²SCAN+rVV10 relaxes that. Its edges are the free sheet's in HSE06, each moved as spin–orbit coupling moves r²SCAN's. The code is our DFT code, but for the crystal, the spin–orbit shifts and the glass's ε∞, which are VASP's.", "check_against_measurements": {"summary": "This method failed its check, against 20 barriers for holes by photoemission on MoS₂ and WS₂ of one or more layers. A change of insulator was 1.31 eV off (root mean square), where 0.5 was allowed and predicting no change gives 1.28. The values were 1.0 eV off, and the worst, one each of TiO₂ and ZnO, 2.5 eV. Three changes of channel on silica were 0.95 eV off, against 0.57. Six conduction edges by internal photoemission were from 0.4 eV too low to 1.4 eV too high. These figures are from before hydrogen was tethered to the anions in the melt. The channel's gap, which the barrier for electrons subtracts, is unchecked, as are the density, the permittivity and the bonds.", "properties": {}}, "caveats": ["The barriers rest on the dipoles of the film's faces, which the potential and the assumed amount of hydrogen set, and the standard errors leave that out. The potential feels no long-range field, and nothing keeps a film unpolarised. So a stack's barriers are for the film's middle, between faces whose own can differ by 2 eV. An insulator that is grown on a sheet may meet it quite differently, and its screening of the sheet's gap isn't included.", "A stack has a gap if r²SCAN gives it over 0.3 eV at its one k-point. The others are averaged in, and the mean is unsound if they are the majority.", "By our own rule, a cell is partly crystallised if its cations' strongest Bragg peak is over half a perfect crystal's. Glassy ones have 0.15 to 0.4 of it, and some lie between.", "The hybrid's gaps of these glasses can miss those of real films by about 2 eV either way. Silica's is 9.9 eV against a measured 8.9 (Afanas'ev and Stesmans, 2000).", "The quick quench leaves defects in some films, such as molecules of water, or silicon with under four anions."], "this_stack": {"electron_barrier_ev": 3.602, "hole_barrier_ev": 0.336, "r2scan_gap_at_one_k_point_ev": 1.447}, "mean_of_all_stacks": {"electron_barrier_ev": 3.73, "hole_barrier_ev": 0.213, "percent_with_a_gap": 93.75}, "partly_crystallised": false, "strongest_bragg_peak_of_the_cations": 0.26, "closest_pair_across_without_hydrogen": {"atoms": "S–O", "angstrom": 2.93}, "hydrogens_on_no_anion": 0, "oxygens_with_two_or_more_hydrogens": 0, "silicons_with_under_four_anions": 0, "quench_ps": 14.1, "structure_from_learned_potential": {"lattice_angstrom": [[11.0, 0.0, 0.0], [-5.5, 9.526, 0.0], [0.0, 0.0, 24.845]], "sites_fractional": [["Mo", 0.1809, 0.685, 0.0566], ["S", 0.8489, 0.3537, 0.9948], ["S", 0.848, 0.3527, 0.1194], ["Mo", 0.3475, 0.0176, 0.0555], ["S", 0.0156, 0.6851, 0.9929], ["S", 0.0154, 0.6877, 0.1186], ["Mo", 0.183, 0.186, 0.0561], ["S", 0.8483, 0.8527, 0.9931], ["S", 0.85, 0.8533, 0.1184], ["Mo", 0.3486, 0.5193, 0.0572], ["S", 0.0167, 0.1865, 0.9941], ["S", 0.016, 0.1854, 0.1187], ["Mo", 0.5145, 0.8511, 0.0569], ["S", 0.1824, 0.5186, 0.9945], ["S", 0.1819, 0.5198, 0.1195], ["Mo", 0.5153, 0.3551, 0.0558], ["S", 0.1822, 0.0195, 0.9927], ["S", 0.1814, 0.0182, 0.118], ["Mo", 0.6822, 0.688, 0.0563], ["S", 0.3484, 0.3541, 0.9937], ["S", 0.3491, 0.352, 0.1193], ["Mo", 0.8489, 0.0184, 0.0559], ["S", 0.5139, 0.6852, 0.9943], ["S", 0.5159, 0.6863, 0.1198], ["Mo", 0.6833, 0.1854, 0.0565], ["S", 0.348, 0.8495, 0.9944], ["S", 0.3477, 0.8529, 0.1192], ["Mo", 0.8498, 0.521, 0.0565], ["S", 0.5172, 0.1877, 0.9941], ["S", 0.5158, 0.1874, 0.1165], ["Mo", 0.015, 0.8519, 0.0553], ["S", 0.6827, 0.5218, 0.9942], ["S", 0.6829, 0.5222, 0.1178], ["Mo", 0.016, 0.3529, 0.057], ["S", 0.6803, 0.0177, 0.9939], ["S", 0.6824, 0.0184, 0.1187], ["La", 0.7813, 0.7493, 0.5847], ["La", 0.4978, 0.6859, 0.497], ["Si", 0.445, 0.0751, 0.3408], ["La", 0.643, 0.199, 0.8674], ["O", 0.4199, 0.3283, 0.395], ["La", 0.0493, 0.7107, 0.3139], ["O", 0.3834, 0.5253, 0.7973], ["O", 0.3332, 0.2856, 0.8324], ["O", 0.8663, 0.2321, 0.3365], ["Si", 0.5552, 0.9491, 0.7672], ["O", 0.6846, 0.3687, 0.5945], ["O", 0.722, 0.4455, 0.8718], ["O", 0.5508, 0.3964, 0.6796], ["O", 0.0364, 0.3208, 0.474], ["Si", 0.3143, 0.6266, 0.353], ["O", 0.9887, 0.5163, 0.2427], ["O", 0.3378, 0.4876, 0.3515], ["O", 0.8517, 0.1949, 0.893], ["La", 0.6218, 0.9638, 0.4144], ["O", 0.3568, 0.7066, 0.2964], ["O", 0.2188, 0.3068, 0.7428], ["O", 0.96, 0.2905, 0.7124], ["O", 0.9585, 0.5439, 0.4746], ["O", 0.8362, 0.4994, 0.3281], ["O", 0.7452, 0.9271, 0.3371], ["O", 0.954, 0.2971, 0.5926], ["O", 0.0283, 0.0201, 0.8469], ["O", 0.0599, 0.8518, 0.661], ["O", 0.4022, 0.0243, 0.8848], ["O", 0.5354, 0.2285, 0.3123], ["O", 0.3092, 0.4339, 0.4554], ["O", 0.7249, 0.1613, 0.4701], ["La", 0.2596, 0.0337, 0.8174], ["O", 0.7434, 0.8366, 0.6668], ["O", 0.3897, 0.1527, 0.5979], ["O", 0.8378, 0.1053, 0.2385], ["Si", 0.7024, 0.4356, 0.6548], ["Si", 0.3555, 0.6455, 0.7695], ["O", 0.4084, 0.7236, 0.4045], ["O", 0.5301, 0.9917, 0.3354], ["Si", 0.5081, 0.2695, 0.4311], ["O", 0.2963, 0.9948, 0.3101], ["O", 0.9343, 0.8633, 0.3077], ["Si", 0.2543, 0.3611, 0.8071], ["La", 0.9479, 0.5121, 0.5675], ["O", 0.3219, 0.6153, 0.7048], ["O", 0.4401, 0.8861, 0.4933], ["Si", 0.7695, 0.7948, 0.3241], ["O", 0.6775, 0.0141, 0.5883], ["O", 0.1189, 0.3482, 0.8346], ["O", 0.597, 0.3816, 0.232], ["O", 0.3846, 0.917, 0.6398], ["La", 0.4666, 0.3809, 0.5671], ["La", 0.8792, 0.1122, 0.5198], ["La", 0.8869, 0.3695, 0.4084], ["O", 0.2344, 0.6616, 0.7971], ["Si", 0.1882, 0.4132, 0.5009], ["La", 0.5671, 0.4343, 0.7858], ["La", 0.98, 0.5947, 0.8227], ["O", 0.1259, 0.5981, 0.625], ["O", 0.8131, 0.5996, 0.6495], ["O", 0.7286, 0.6911, 0.3765], ["O", 0.6435, 0.5784, 0.513], ["O", 0.4064, 0.9456, 0.759], ["O", 0.2294, 0.3491, 0.5522], ["La", 0.9955, 0.114, 0.3112], ["O", 0.6592, 0.6997, 0.2777], ["La", 0.1693, 0.4219, 0.6419], ["O", 0.1433, 0.183, 0.6496], ["O", 0.142, 0.2288, 0.3835], ["La", 0.89, 0.7915, 0.7268], ["Si", 0.8864, 0.3778, 0.7323], ["La", 0.4818, 0.1297, 0.6893], ["O", 0.7515, 0.3432, 0.693], ["La", 0.5156, 0.8039, 0.6492], ["La", 0.7804, 0.2955, 0.2632], ["O", 0.4679, 0.2446, 0.4933], ["O", 0.5027, 0.6387, 0.5886], ["O", 0.5166, 0.7832, 0.7669], ["O", 0.1531, 0.5829, 0.3712], ["O", 0.9993, 0.0503, 0.7345], ["O", 0.9385, 0.9915, 0.58], ["O", 0.5265, 0.2179, 0.7907], ["O", 0.657, 0.0246, 0.8173], ["La", 0.1463, 0.9853, 0.5913], ["La", 0.5363, 0.0839, 0.5451], ["O", 0.0538, 0.7686, 0.4014], ["La", 0.2039, 0.7337, 0.4532], ["O", 0.4526, 0.1092, 0.4062], ["O", 0.1968, 0.1945, 0.2488], ["O", 0.7912, 0.6074, 0.783], ["La", 0.3906, 0.1409, 0.2305], ["La", 0.8589, 0.0888, 0.6542], ["O", 0.8406, 0.338, 0.7947], ["O", 0.2262, 0.5729, 0.5135], ["La", 0.6137, 0.4772, 0.3245], ["O", 0.6429, 0.022, 0.7117], ["O", 0.2651, 0.0974, 0.7232], ["Si", 0.1581, 0.1543, 0.712], ["O", 0.9901, 0.5444, 0.7315], ["O", 0.7232, 0.8753, 0.4797], ["O", 0.084, 0.8105, 0.7816], ["La", 0.189, 0.7585, 0.7013], ["O", 0.5493, 0.0691, 0.226], ["La", 0.8416, 0.6697, 0.4532], ["Si", 0.2895, 0.3608, 0.3959], ["O", 0.9769, 0.7614, 0.5394], ["La", 0.5678, 0.8858, 0.2597], ["La", 0.9178, 0.1483, 0.8089], ["O", 0.6676, 0.3859, 0.4171], ["H", 0.6226, 0.4471, 0.2026], ["H", 0.8577, 0.0967, 0.2014], ["H", 0.1953, 0.2549, 0.2209], ["H", 0.0538, 0.5283, 0.2145], ["H", 0.0184, 0.016, 0.8855], ["H", 0.3761, 0.9535, 0.9121], ["H", 0.7068, 0.4852, 0.904], ["H", 0.9347, 0.2656, 0.9108]]}, "structure_after_r2scan": {"lattice_angstrom": [[11.0, 0.0, 0.0], [-5.5, 9.526, 0.0], [0.0, 0.0, 24.845]], "sites_fractional": [["Mo", 0.1893, 0.7119, 0.0544], ["S", 0.859, 0.3808, 0.9915], ["S", 0.8561, 0.3779, 0.1171], ["Mo", 0.3569, 0.0452, 0.053], ["S", 0.0231, 0.7115, 0.9908], ["S", 0.0229, 0.713, 0.1171], ["Mo", 0.1917, 0.2134, 0.0538], ["S", 0.8568, 0.8795, 0.9905], ["S", 0.8584, 0.8814, 0.1168], ["Mo", 0.357, 0.5462, 0.0547], ["S", 0.0253, 0.2132, 0.991], ["S", 0.0247, 0.2124, 0.1166], ["Mo", 0.5232, 0.8799, 0.0547], ["S", 0.1906, 0.5458, 0.9914], ["S", 0.1899, 0.5457, 0.1174], ["Mo", 0.5237, 0.3809, 0.0534], ["S", 0.1905, 0.0461, 0.9903], ["S", 0.1905, 0.0455, 0.1162], ["Mo", 0.6909, 0.715, 0.0545], ["S", 0.3572, 0.3812, 0.9907], ["S", 0.3577, 0.3791, 0.1172], ["Mo", 0.8572, 0.0465, 0.0531], ["S", 0.5233, 0.7133, 0.9917], ["S", 0.5239, 0.7138, 0.1178], ["Mo", 0.6914, 0.2124, 0.0533], ["S", 0.356, 0.8769, 0.9916], ["S", 0.3554, 0.8793, 0.1172], ["Mo", 0.8569, 0.5459, 0.0544], ["S", 0.5242, 0.214, 0.9904], ["S", 0.5246, 0.2133, 0.1148], ["Mo", 0.0234, 0.8792, 0.0535], ["S", 0.691, 0.549, 0.9919], ["S", 0.6905, 0.5476, 0.1165], ["Mo", 0.0239, 0.379, 0.0543], ["S", 0.6885, 0.0441, 0.9905], ["S", 0.6911, 0.0468, 0.1165], ["La", 0.7842, 0.7465, 0.5859], ["La", 0.4843, 0.6693, 0.5025], ["Si", 0.4461, 0.0635, 0.3393], ["La", 0.6461, 0.2102, 0.8633], ["O", 0.4181, 0.3167, 0.3935], ["La", 0.0486, 0.7, 0.3156], ["O", 0.3686, 0.5144, 0.8025], ["O", 0.3491, 0.2931, 0.8446], ["O", 0.8731, 0.2291, 0.3335], ["Si", 0.5491, 0.9407, 0.7705], ["O", 0.6761, 0.342, 0.5955], ["O", 0.7626, 0.4566, 0.8861], ["O", 0.5429, 0.3861, 0.6763], ["O", 0.0272, 0.2993, 0.4689], ["Si", 0.3122, 0.6144, 0.3526], ["O", 1.0, 0.5139, 0.2401], ["O", 0.3335, 0.474, 0.3488], ["O", 0.8536, 0.2077, 0.8966], ["La", 0.6151, 0.9431, 0.4159], ["O", 0.3562, 0.6966, 0.2962], ["O", 0.1864, 0.2735, 0.7639], ["O", 0.9594, 0.2923, 0.7146], ["O", 0.9506, 0.531, 0.4751], ["O", 0.8317, 0.4854, 0.3252], ["O", 0.7481, 0.9177, 0.3368], ["O", 0.9504, 0.2891, 0.5901], ["O", 0.0452, 0.0365, 0.8518], ["O", 0.0515, 0.8436, 0.6613], ["O", 0.4078, 0.0199, 0.8878], ["O", 0.5349, 0.2163, 0.3097], ["O", 0.3037, 0.4238, 0.4525], ["O", 0.7148, 0.143, 0.4696], ["La", 0.2603, 0.0333, 0.819], ["O", 0.7353, 0.8226, 0.6686], ["O", 0.3846, 0.1381, 0.5991], ["O", 0.8372, 0.0961, 0.2353], ["Si", 0.6953, 0.4189, 0.6536], ["Si", 0.3412, 0.6313, 0.7715], ["O", 0.4055, 0.7075, 0.4047], ["O", 0.5374, 0.986, 0.3345], ["Si", 0.5037, 0.2558, 0.4302], ["O", 0.2985, 0.9794, 0.3075], ["O", 0.9357, 0.8532, 0.304], ["Si", 0.2515, 0.3526, 0.823], ["La", 0.9359, 0.4964, 0.5689], ["O", 0.3133, 0.5991, 0.7068], ["O", 0.429, 0.8623, 0.4951], ["Si", 0.772, 0.7857, 0.322], ["O", 0.6687, 0.9969, 0.5896], ["O", 0.1209, 0.34, 0.8549], ["O", 0.5985, 0.3762, 0.2301], ["O", 0.379, 0.9028, 0.644], ["La", 0.462, 0.3657, 0.5676], ["La", 0.8722, 0.0997, 0.5209], ["La", 0.8765, 0.353, 0.4093], ["O", 0.2193, 0.6487, 0.7979], ["Si", 0.1772, 0.3845, 0.4978], ["La", 0.5473, 0.4326, 0.7762], ["La", 0.9741, 0.5939, 0.8252], ["O", 0.1141, 0.5887, 0.6266], ["O", 0.8055, 0.5824, 0.6458], ["O", 0.7345, 0.6812, 0.3738], ["O", 0.6394, 0.5692, 0.5192], ["O", 0.402, 0.9427, 0.7649], ["O", 0.2123, 0.3041, 0.5451], ["La", 0.9954, 0.1064, 0.3093], ["O", 0.6577, 0.6926, 0.2761], ["La", 0.1863, 0.4311, 0.6292], ["O", 0.1472, 0.1997, 0.6576], ["O", 0.1422, 0.2127, 0.3813], ["La", 0.8829, 0.7807, 0.7277], ["Si", 0.8825, 0.3763, 0.7336], ["La", 0.4746, 0.1171, 0.691], ["O", 0.7421, 0.3316, 0.6955], ["La", 0.5118, 0.7914, 0.6526], ["La", 0.7873, 0.2936, 0.263], ["O", 0.464, 0.2304, 0.4926], ["O", 0.4543, 0.5981, 0.593], ["O", 0.5018, 0.7719, 0.7708], ["O", 0.1508, 0.5719, 0.3705], ["O", 0.9827, 0.0365, 0.7342], ["O", 0.9359, 0.9915, 0.5853], ["O", 0.5269, 0.2248, 0.7886], ["O", 0.6545, 0.0195, 0.8199], ["La", 0.1424, 0.9873, 0.5931], ["La", 0.5263, 0.0655, 0.5461], ["O", 0.0518, 0.757, 0.403], ["La", 0.1932, 0.7099, 0.4549], ["O", 0.4491, 0.0966, 0.4043], ["O", 0.2, 0.1893, 0.2461], ["O", 0.7676, 0.5973, 0.7879], ["La", 0.3928, 0.1322, 0.2295], ["La", 0.8559, 0.089, 0.6568], ["O", 0.8436, 0.3363, 0.7971], ["O", 0.2095, 0.5382, 0.5187], ["La", 0.6107, 0.4662, 0.3246], ["O", 0.6344, 0.0107, 0.7142], ["O", 0.2577, 0.0949, 0.7258], ["Si", 0.1466, 0.1496, 0.7184], ["O", 0.9703, 0.545, 0.7325], ["O", 0.7166, 0.8571, 0.4823], ["O", 0.0763, 0.8112, 0.7856], ["La", 0.1801, 0.7472, 0.7013], ["O", 0.543, 0.0529, 0.2204], ["La", 0.8376, 0.6637, 0.455], ["Si", 0.2872, 0.3481, 0.3935], ["O", 0.9762, 0.7632, 0.538], ["La", 0.5694, 0.8747, 0.2612], ["La", 0.925, 0.1548, 0.8111], ["O", 0.663, 0.3741, 0.4162], ["H", 0.6251, 0.4491, 0.2035], ["H", 0.8606, 0.0879, 0.1987], ["H", 0.2165, 0.2736, 0.2277], ["H", 0.0805, 0.5249, 0.2205], ["H", 0.0654, 0.0766, 0.8877], ["H", 0.4111, 0.9341, 0.884], ["H", 0.7281, 0.5163, 0.8989], ["H", 0.9486, 0.2883, 0.8981]]}, "definitions": "The barrier for holes is the channel's valence edge less the insulator's, and that for electrons is the insulator's conduction edge less the channel's. By our own rule, the glass's valence edge passes over one filled level for every 20 anions, which in oxides usually puts it 0.2 to 0.7 eV under the highest, and with nitrogen can put it further. Its conduction edge passes over up to as many empty levels that are spread over fewer than ten atoms.", "run_times": ["r²SCAN and HSE06 on the channel in our DFT code, 2 runs (3 to 12 atoms): 8 to 30 s each on 16 vCPUs (AMD EPYC, Intel Xeon).", "melt, quench and vibrations of the glass with PET-MAD, 6 runs (98 atoms): 1,743 to 2,119 s each on 4 vCPUs (AMD EPYC).", "r²SCAN relaxation of the glass in our DFT code, 6 runs (98 atoms): 202 to 848 s each on 16 vCPUs (AMD EPYC, Intel Xeon).", "levels of the glass in our DFT code, once with HSE06 and twice with dielectric-dependent PBE0, 6 runs (98 atoms): 207 to 514 s each on 16 vCPUs (AMD EPYC).", "melt and quench of the film with PET-MAD, 16 runs (118 atoms): 1,985 to 2,770 s each on 4 vCPUs (AMD EPYC).", "relaxation of the sheet on the film with PET-MAD and D3, 16 runs (154 atoms): 447 to 1,553 s each on 4 vCPUs (AMD EPYC).", "r²SCAN+rVV10 relaxation of the stack in our DFT code, 16 runs (154 atoms): 77 to 162 s each on 16 vCPUs (AMD EPYC, Intel Xeon)."]}